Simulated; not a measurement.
{"formula": "Bi3AsTe2", "space_group": "C2/c", "property": "relaxed structure and formation energy", "method": {"name": "r²SCAN+rVV10", "program": "dft", "known_error": "On compounds with a large volume per atom in our tests, it missed measured formation enthalpies by 0.06 eV per atom and volumes by 1.7% on average. Its competing phases and elements may have used any of our builds. Put on one zero, their energies agreed within 0.13 meV per atom in nine of ten, but about one magnetic run in fifty ended in another state."}, "notes": ["The values with spin–orbit coupling rest on a further run, with no atom moved. All the others leave it out.", "The hull is built from a list of measured and predicted phases of these elements, in the same method. Most of those were relaxed by a learned potential and then loosely by DFT, which in a few left the potential's cell as it was.", "Without spin–orbit coupling, which lowers free atoms of Tl, Pb, Bi and Po, the cohesive energy is too high.", "The states at the Fermi level are averaged over about 0.1 eV.", "A label such as Bi1 counts that element's sites, in the structure's order.", "The formation energy is relative to rhombohedral Bi, grey As and trigonal Te.", "Our list of phases has no other structure of this formula, so none was compared."], "values": {"formation_energy_eV_per_atom": -0.047, "energy_above_hull_meV_per_atom": 121, "cohesive_energy_eV_per_atom": 2.67, "band_gap_eV": 0.0, "states_at_fermi_level_per_eV_per_atom": 0.47, "unenhanced_sommerfeld_coefficient_mJ_per_K2_per_mol_of_atoms": 1.11, "density_g_per_cm3": 8.6, "volume_Å3_per_atom": 30.81, "magnetic_order": "none", "formation_energy_with_spin_orbit_eV_per_atom": -0.038, "band_gap_with_spin_orbit_eV": 0.0, "states_at_fermi_level_with_spin_orbit_per_eV_per_atom": 0.37, "dimensions_of_bonding": 3, "is_polar": false, "nearest_neighbours_Å": {"Bi–As": 2.94, "Bi–Te": 3.11}, "neighbours": {"Bi1": "4 Te at 3.14 Å and 2 As at 3.14 Å [BiTe₄As₂ octahedron, angles 83 to 97°]", "Bi2": "2 As at 2.94 and 2.99 Å and 4 Te at 3.11 to 3.42 Å [BiAs₂Te₄ octahedron, angles 77 to 99°]", "As": "6 Bi (2 at 2.94, 2 at 2.99 and 2 at 3.14 Å)", "Te1": "6 Bi (2 at 3.11, 2 at 3.14 and 2 at 3.42 Å)", "Te2": "6 Bi (2 at 3.14, 2 at 3.22 and 2 at 3.32 Å)"}, "lowest_mixture_of_other_formulas": [{"formula": "Bi4Te3", "space_group": "R-3m", "share_of_atoms": 0.389, "formation_energy_eV_per_atom": -0.202, "structure_is_from": "the Materials Project"}, {"formula": "BiAs", "space_group": "R3m", "share_of_atoms": 0.333, "formation_energy_eV_per_atom": -0.046, "structure_is_by_analogy": true}, {"formula": "Bi2Te3", "space_group": "R-3m", "share_of_atoms": 0.278, "formation_energy_eV_per_atom": -0.268, "structure_is_from": "the Materials Project"}], "energy_above_that_mixture_meV_per_atom": 121}, "structure": {"cell": {"a": 8.386, "b": 12.779, "c": 7.219, "beta": 107.07}, "sites": [["Bi", "4c", 0.25, 0.25, 0], ["Bi", "8f", 0.2215, 0.0714, 0.4939], ["As", "4e", 0, 0.915, 0.25], ["Te", "4e", 0, 0.2476, 0.25], ["Te", "4e", 0, 0.5852, 0.25]], "relaxed_in": "r²SCAN+rVV10", "before_relaxation": {"source": "a calculated one from the Alexandria database", "space_group": "C2/c", "cell": {"a": 8.013, "b": 14.045, "c": 7.302, "beta": 112.48}, "sites": [["Bi", "4c", 0.25, 0.25, 0], ["Bi", "8f", 0.2165, 0.0755, 0.4861], ["As", "4e", 0, 0.9102, 0.25], ["Te", "4e", 0, 0.2587, 0.25], ["Te", "4e", 0, 0.5805, 0.25]]}}, "notes_on_the_results": {"notes": ["DFT reaches this structure both by itself and after a learned potential has taken the relaxation's first steps. No distortion of lower symmetry was looked for, except any that an order of spins or orbitals brings, so the crystal may be unstable against one.", "Through its 2 As and 4 Te, each Bi shares edges with 12 Bi, and corners with 6 Bi (Bi–As/Te–Bi 173 to 179°).", "No lower state came from starting with parallel or opposed spins."]}, "run_times": {"relaxation_and_ground_state": ["The learned potential PET-MAD, first guess at the structure, which DFT may not use (12 atoms): 10 s on 4 vCPUs (AMD EPYC).", "r²SCAN+rVV10 single point, 7 runs (12 atoms): from 15 s (96 k-points, light settings) to 83 s (96 k-points, spin-polarised, light settings) on 4 vCPUs, summing to 3.7 min.", "r²SCAN+rVV10 single point, 4 runs (12 atoms): from 13 s to 35 s (both of those: 96 k-points, spin-polarised, light settings) on 16 vCPUs, summing to 98 s.", "r²SCAN+rVV10 single point (12 atoms, 96 k-points, spin-polarised, light settings): 3 s on one H100 GPU.", "r²SCAN+rVV10 relaxation, 5 runs (12 atoms): from 4 s (40 k-points, 6 steps) to 9 s (5×5×5 k-mesh, spin-polarised, 18 steps) on one H100 GPU, summing to 32 s.", "r²SCAN+rVV10 relaxation, 3 runs (12 atoms): from 10 s (5×5×5 k-mesh, 2 steps) to 31 s (40 k-points, spin-polarised, 6 steps) on 16 vCPUs, summing to 62 s.", "r²SCAN+rVV10 relaxation (12 atoms, 45 k-points, 5 steps): 21 s on 4 vCPUs (Intel Xeon 6975P-C).", "r²SCAN+rVV10 single point with band energies (12 atoms, 150 k-points, bands at 205 k-points): 3 s on one H100 GPU.", "r²SCAN+rVV10 single point with density of states (12 atoms, 60 k-points, 480-point k-mesh for the density of states): 3 s on one H100 GPU.", "r²SCAN+rVV10+SOC single point with density of states (12 atoms, 60 k-points, 480-point k-mesh for the density of states): 53 s on 16 vCPUs (AMD EPYC).", "Together these used 74 vCPU-minutes and 41 s of an H100."]}}